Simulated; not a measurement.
{"formula": "MnIn2GeO6", "space_group": "R3", "property": "refractive index and optical absorption", "method": {"name": "r²SCAN+U by independent particles, moved to HSE06's gap, without excitons, local fields, phonons or spin–orbit coupling", "program": "dft", "known_error": "We have no test on magnets, and in our tests on 54 other crystals with direct gaps over 1.2 eV, it missed the refractive index measured below the gap by 3% on average."}, "notes": ["In a magnet one shift for all transitions is crude, and those within an ion's own shell, which colour many such crystals, are missing.", "Spin–orbit coupling, which is left out, may change the gap and this spectrum.", "The onsets share the error of HSE06's gap. In our tests on eight chalcogenides of divalent manganese, HSE06 missed the measured gap by 0.3 eV on average, and was about 1 eV too narrow in the one oxide.", "The remaining notes are on the crystal's structure and ground state.", "In our tests on oxides of divalent Mn or Ni, the gap in r²SCAN with a U was mostly too narrow, by up to 1.8 eV.", "r²SCAN+U can choose the wrong magnetic order, or give one to a crystal that really has none."], "caution": "Some of these results are doubtful; see the notes after them.", "structure": {"cell": {"a": 5.315, "c": 14.107}, "sites": [["Mn", "3a", 0, 0, 0], ["In", "3a", 0, 0, 0.2184], ["In", "3a", 0, 0, 0.7261], ["Ge", "3a", 0, 0, 0.5157], ["O", "9b", 0.0096, 0.7248, 0.6057], ["O", "9b", 0.0446, 0.3425, 0.1154]], "relaxed_in": "r²SCAN+U (U = 1.7 eV on Mn)", "starting_structure": "a calculated one from the Alexandria database"}, "values": {"refractive_index_at_long_wavelengths": 1.99, "electronic_permittivity": 3.98, "refractive_index_at_589_nm": 2.05, "refractive_index_at_589_nm_by_polarisation": {"across c": 2.07, "along c": 2.02}, "birefringence_at_long_wavelengths": 0.047, "birefringence_at_589_nm": 0.058, "abbe_number": null, "onset_of_direct_absorption_at_1_per_μm_eV": 3.23, "onset_above_band_gap_eV": 1.2, "onset_of_direct_absorption_at_10_per_μm_eV": 4.5, "direct_absorption_at_589_nm_per_μm": 0.076, "efficiency_of_an_ideal_solar_cell_0.5_μm_thick_by_direct_absorption_percent": 7.0}, "ground_state": {"method": "r²SCAN+U", "program": "dft", "energy_above_hull_meV_per_atom": 37, "magnetic_order": "antiferromagnetic"}, "notes_on_the_results": {"notes": ["Every transition is moved up by 0.90 eV, which makes the least direct gap 2.03 eV, as in HSE06. That is also its band gap.", "The transition across r²SCAN+U's least direct gap is weak: its Kane energy 2|p|²/m is 0.04 eV, as a mean over polarisations (0.06 across c and 0.00 along c). The first transition at that point whose mean Kane energy is 1 eV or more lies 1.82 eV higher.", "Direct absorption that is under 1 per μm, but can still matter in a thick piece, begins at the least direct gap of 2.03 eV.", "Some polarisation reaches 1 per μm at 3.11 eV, and at 3.37 eV all of them do, a spread of 0.25 eV. By axis, it is first reached at 3.13 eV across c and 3.37 eV along c.", "Light of 589 nm lies above the direct gap, so the index there is the real part of a complex one, which we haven't tested and which can change fast with the wavelength. The mean index rises by 0.0409 from 656 to 486 nm, for an Abbe number of 25.8, which doesn't count, since the crystal absorbs at or near those wavelengths.", "Sunlight (AM1.5G) offers 14.0 mA/cm² above the band gap of 2.03 eV, of which a film 500 nm thick on a mirror, with no reflection at its front, absorbs 4.5. With only the radiative loss of a perfect absorber with that gap, a film's efficiency would be 7.0%."]}, "run_times": {"this_property": ["HSE06 single point with band energies (20 atoms, 32 k-points, bands at 1 k-point, spin-polarised): 76 s on 16 vCPUs (AMD EPYC).", "r²SCAN+U single point with independent-particle optics (20 atoms, 216 k-points, 155 bands, k·p interpolation between the k-points, spin-polarised): 3.6 min on 16 vCPUs (AMD EPYC).", "r²SCAN+U single point with independent-particle optics (20 atoms, 216 k-points, 1 k-point for the optics, 36 empty bands, spin-polarised): 2.1 min on 16 vCPUs (AMD EPYC).", "Together these used 1.9 vCPU-hours."]}}